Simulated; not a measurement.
{"property": "formation energy and charge levels of a defect in a 2D semiconductor or insulator", "host": "monolayer MoS₂ (2H)", "formula": "MoS2", "defect": "an adatom of Rb", "symbol": "Rb_ad", "series": ["Adatoms on monolayer MoS₂, with what is put in changing", "Monolayers with Rb as an adatom, with the host changing"], "method": "Plane-wave PAW DFT in our DFT code, on a free-standing monolayer that repeats only in its plane, with no symmetry and no vibrations. r²SCAN+rVV10 made 67 rough relaxations in a cell of 48 sites at one k-point, from different sites, remade bonds, random moves and net spins, and from the lowest neutral shapes among 120 relaxations in a learned potential. The search had no starts from the learned potential PET-MAD. In 3,051 other cases its starts gave a neutral form over 0.1 eV (4% of a typical gap) below the other first starts' in 1.0%, and such a form of another defect in 2.4%. That test covered only neutral states. r²SCAN+rVV10 relaxed the lowest few at each charge in the main cell of 108 sites at Γ, and HSE06, which has no dispersion here, relaxed the lowest few of those, and each charge's shape at the next. r²SCAN+rVV10 also tried HSE06's lowest. rev-vdW-DF2 relaxed only r²SCAN+rVV10's lowest, or failing that HSE06's. Each of these three functionals has its own lattice, which is held. Forces were brought under 0.025 eV/Å. The charges from −2 to +2 were tried. The screened hybrid is a single point on HSE06's structure. It is r²SCAN with a share of exact exchange that follows the sheet's calculated screening, from 6% at short range to 100% at long range. Spin–orbit coupling is only in the values that name it, which are single points with any moment along the normal. Each listed charge's lowest state in the main cell was tested by our DFT code's search for lower electronic states. A charged cell is corrected to a lone defect by our own form of the dielectric-slab correction (after Komsa and others, Phys. Rev. X 4, 031044), with r²SCAN+rVV10's static polarisabilities and the far atoms' potentials.", "lab_check_and_known_error": "This kind missed its lab check for levels, sites and ionisation energies, and passed it for the type of doping. The levels were measured by tunnelling in Mo and W dichalcogenides on substrates, while these sheets are free, and are themselves uncertain by 0.1 to 0.35 eV. With spin–orbit shifts added, HSE06's one-electron levels missed 21 measured depths by 0.30 eV on average (14% of the gap, against a mark of 10%), mostly by being shallower, and ordered 87% of clearly different pairs rightly. Its charge transition levels missed 12 by 0.29 eV (15%), the screened hybrid's by 0.27 (14%), and both ordered only 55% rightly. HSE06 had the measured type of doping in 24 of 26 cases, and the site, shape or spin in 10 of 14, some of them measured on thicker crystals, and two hosts' ionisation energies missed by 3% on average. Before doubtful measurements were set aside those were 25 of 29, 10 of 15 and, for three hosts, 6%. No formation energy was checked against a measurement. In r²SCAN+rVV10, and mostly in Mo and W dichalcogenides, a cell about twice as large moved formation energies and levels by 0.02 eV on average (under 1% of the mean energy or gap), though a shallow carrier's can move by 0.2. In that functional VASP repeated 49 formation energies to 0.02 eV on average (0.7% of their mean size), and 99 levels to under 0.01 eV (0.3% of the gap). In 59 cases from across this kind, a search with three times the starts found an HSE06 state that was over 0.1 eV lower (4% of a typical gap) at 10 of 195 charges, by up to 0.85 eV, though at none in a Mo or W dichalcogenide.", "definitions": "A defect counts as named while its guests stay near their sites and no other atom leaves its own by most of a bond. Other defects of the same atoms, such as swaps, weren't searched in full. Charge transition levels are thermodynamic, between the lowest shapes and spins found at each charge, and include the weakly screened energy of charging a sheet in vacuum. Of the band gaps, only the screened hybrid's and G₀W₀'s have that energy too, so a level just beyond another method's edge (a negative depth) can be inside a free sheet's gap. The screened hybrid's depths can be a few tenths of an eV too large, as its gap is mostly wider than G₀W₀'s and lacks spin–orbit coupling. A substrate or a dielectric would narrow the gap, and make donors and acceptors shallower. A carrier spreads over the cell if its mean weight on the outer half of the atoms is over 60% of that on all. A charge that is only such a carrier isn't counted, and a method that doesn't hold a charge has no value for its levels. A defect that is positive at mid-gap acts as a donor, and one that is negative as an acceptor, while a neutral one may still be a deep trap. There two charges are given where a level lies within 0.1 eV, and a neutral defect's spread carrier counts as given up. The screening length is 2π times the in-plane polarisability. One-electron levels are Kohn–Sham eigenvalues above that method's valence band, aligned by the far atoms with no charge correction. They're among the ten bands on either side of the last filled one, less those that spread over the cell. Without spin or spin–orbit coupling each holds two electrons. HSE06's solid reservoirs have r²SCAN+rVV10's cells, which are scaled to its own minimum unless they hold layers, chains or molecules. In a limit that is rich in one of the host's elements, the monolayer sets the other's, and no further compound is considered. A method in which the monolayer is unstable against its elements has no such limits. Heights count from the bent sheet, and nearest atoms are in Å from the defect's middle, with z along the normal. Moments are Hirshfeld's. A small v is a vacancy.", "notes": ["At the charge +2, r²SCAN+rVV10 didn't hold a further hole at the defect.", "At the charge -1, r²SCAN+rVV10 didn't hold a further electron at the defect.", "At the charge -2, r²SCAN+rVV10 didn't hold a further electron at the defect."], "host_values": {"lattice_constants_Å": {"HSE06": [3.15], "r²SCAN+rVV10": [3.172], "rev-vdW-DF2": [3.17]}, "bonds_in_HSE06_Å": {"Mo–S": [2.39]}, "band_gap_eV": {"HSE06": 2.22, "screened hybrid": 2.75, "r²SCAN+rVV10": 1.77, "rev-vdW-DF2": 1.73, "r²SCAN+rVV10 with spin–orbit coupling": 1.73, "G₀W₀ from r²SCAN, on HSE06's structure": 2.49}, "valence_band_from_the_vacuum_eV": {"HSE06": -6.38, "screened hybrid": -6.66, "r²SCAN+rVV10": -6.16, "rev-vdW-DF2": -6.16, "r²SCAN+rVV10 with spin–orbit coupling": -6.12}, "static_screening_length_in_r²SCAN+rVV10_Å": 42.2, "formation_energy_eV_per_formula_unit": {"HSE06": -2.92, "r²SCAN+rVV10": -2.78, "rev-vdW-DF2": -2.68}}, "formation_energy_when_neutral_eV": {"caution": "Some of these results are doubtful; see the notes after them.", "from bcc Rb": {"HSE06": -0.93, "r²SCAN+rVV10": -1.29, "rev-vdW-DF2": -1.03}, "notes_on_the_results": {"caution": ["A carrier spreads over the cell, so this value depends on the cell's size. In r²SCAN+rVV10 it moves by +0.22 eV from Γ to the zone's boundary."]}}, "energy_released_as_the_free_neutral_atom_joins_the_sheet_eV": {"HSE06": 1.67, "r²SCAN+rVV10": 2.11, "rev-vdW-DF2": 1.77}, "charge_with_the_Fermi_level_at_mid_gap": {"HSE06": "+1", "screened hybrid": "+1", "r²SCAN+rVV10": "+1", "rev-vdW-DF2": "+1"}, "charges_stable_within_the_gap": {"HSE06": [1, 0], "screened hybrid": [1, 0]}, "charge_transition_levels": [{"transition": "(+1/0)", "caution": "Some of these results are doubtful; see the notes after them.", "from_the_vacuum_eV": {"HSE06": -4.59, "screened hybrid": -4.6, "r²SCAN+rVV10": -4.75, "rev-vdW-DF2": -4.78, "r²SCAN+rVV10 with spin–orbit coupling": -4.75}, "above_the_valence_band_eV": {"HSE06": 1.78, "screened hybrid": 2.06, "r²SCAN+rVV10": 1.41, "rev-vdW-DF2": 1.38, "r²SCAN+rVV10 with spin–orbit coupling": 1.37}, "below_the_conduction_band_eV": {"HSE06": 0.44, "screened hybrid": 0.69, "r²SCAN+rVV10": 0.36, "rev-vdW-DF2": 0.35, "r²SCAN+rVV10 with spin–orbit coupling": 0.36}, "notes_on_the_results": {"caution": ["A carrier spreads over the cell, so this is a shallow, band-like level whose depth is mostly set by the cell's size, above all in the screened hybrid. In r²SCAN+rVV10 it moves by +0.22 eV from Γ to the zone's boundary."]}}], "agreement_of_the_methods": "HSE06, r²SCAN+rVV10 and rev-vdW-DF2 agree on the sign of the formation energy from the elements, and span 0.36 eV, or 28% of the largest. HSE06, screened hybrid, r²SCAN+rVV10 and rev-vdW-DF2 agree on its charge at mid-gap. From the vacuum, the 4 functionals' (+1/0) levels span 0.19 eV, or 9% of HSE06's gap.", "states": [{"charge": 1, "method": "HSE06", "net_spin_μB": 0, "structure": "One Rb lies 2.88 Å beyond the sheet's outer plane of atoms, in line with a site of Mo along the normal, with 3 S at 3.41 Å and 1 Mo at 4.42 Å.", "Bader_charges_e": ["Rb +0.93"], "one_electron_levels_in_the_gap_eV": {"HSE06": [], "r²SCAN+rVV10 with spin–orbit coupling": []}, "charge_correction_eV": 1.2, "nearest_atoms": ["Rb 0.00 0.00 4.44", "S 0.00 1.83 1.56", "S 1.58 -0.92 1.56", "S -1.59 -0.92 1.56", "Mo 0.00 0.00 0.01"]}, {"charge": 0, "method": "HSE06", "net_spin_μB": 1, "structure": "One Rb lies 2.70 Å beyond the sheet's outer plane of atoms, in line with a site of Mo along the normal, with 3 S at 3.27 Å and 1 Mo at 4.24 Å.", "largest_moments_μB": ["Mo 0.15", "Mo 0.09", "Mo 0.09", "Mo 0.09", "Mo 0.08", "Mo 0.08", "Mo 0.08"], "Bader_charges_e": ["Rb +0.91"], "electrons_spread_over_the_cell": 1, "one_electron_levels_in_the_gap_eV": {"HSE06": [], "r²SCAN+rVV10 with spin–orbit coupling": []}, "nearest_atoms": ["Rb 0.00 0.00 4.25", "S 0.00 1.84 1.54", "S 1.59 -0.92 1.54", "S -1.59 -0.92 1.54", "Mo 0.00 0.00 0.01"], "next_states_found": [{"higher_by_eV": {"HSE06": 0.02}, "net_spin_μB": 1, "structure": "One Rb lies 2.71 Å beyond the sheet's outer plane of atoms, in a hollow, with 3 S at 3.28 Å."}]}], "lowest_neutral_shapes_of_the_search": [{"method": "r²SCAN+rVV10, roughly, in the small cell", "above_the_lowest_eV": 0.0, "net_spin_μB": 1, "structure": "One Rb lies 2.62 Å beyond the sheet's outer plane of atoms, in line with a site of Mo along the normal, with 3 S at 3.22 Å and 1 Mo at 4.16 Å."}, {"method": "r²SCAN+rVV10, roughly, in the small cell", "above_the_lowest_eV": 0.02, "net_spin_μB": 1, "structure": "One Rb lies 2.61 Å beyond the sheet's outer plane of atoms, in a hollow, with 3 S at 3.21 Å."}], "run_times": ["r²SCAN+rVV10 single point in our DFT code (48 atoms): 16 s on 4 vCPUs (AMD EPYC).", "r²SCAN+rVV10 rough relaxations of the search, up to eight in turn, in our DFT code, 14 runs (49 atoms): 25 to 11,163 s each on 4 vCPUs (AMD EPYC, AMD EPYC 9755).", "relaxations with a learned potential, and not DFT (49 atoms): 8 s on one shared H100.", "r²SCAN+rVV10 single point in our DFT code, 4 runs (108 to 109 atoms): 25 to 181 s each on 16 vCPUs (AMD EPYC, AMD EPYC 9755).", "r²SCAN+rVV10 relaxation in our DFT code, 8 runs (109 atoms): 61 to 1,437 s each on 16 vCPUs (AMD EPYC 9755, Intel Xeon 6975P-C).", "HSE06 single point in our DFT code (108 atoms): 13 s on one H200.", "HSE06 relaxation in our DFT code, 4 runs (109 atoms): 10 to 18 s each on one H100.", "HSE06 search for a lower electronic state in our DFT code, 3 runs (109 atoms): 35 to 71 s each on one H100.", "r²SCAN+rVV10 search for a lower electronic state in our DFT code, 3 runs (109 atoms): 456 to 963 s each on 16 vCPUs (AMD EPYC 9755).", "screened hybrid single point in our DFT code (108 atoms): 22 s on one H200.", "screened hybrid single point with a search for a lower electronic state in our DFT code, 2 runs (109 atoms): 35 to 104 s each on one H100.", "rev-vdW-DF2 single point in our DFT code (108 atoms): 21 s on 16 vCPUs (AMD EPYC).", "rev-vdW-DF2 relaxation with a search for a lower electronic state in our DFT code, 2 runs (109 atoms): 79 to 243 s each on 16 vCPUs (AMD EPYC 9755).", "r²SCAN+rVV10 spin–orbit single point in our DFT code (108 atoms): 10 s on one H200.", "r²SCAN+rVV10 spin–orbit single point with a search for a lower electronic state in our DFT code, 2 runs (109 atoms): 16 to 64 s each on one H100."]}